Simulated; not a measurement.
{"formula": "NbCuZnGa", "space_group": "Pmmm", "property": "plasma frequency and Fermi velocity", "method": {"name": "r²SCAN", "program": "The DFT code and BoltzTraP2 26.3.1", "known_error": "In our tests on 28 metals, its plasma frequencies missed the measured ones by 13% in the median and were mostly too high, most of all in the magnets Fe and FeSn, at 1.7 and 2.6 times the measured."}, "notes": ["BoltzTraP2 interpolated the bands from 559 irreducible k-points. The sums over the Fermi surface are at 300 K, without spin–orbit coupling. The plasma frequency is Drude's, unscreened. All electrons are taken to have one mean free path λ, which isn't calculated. Correlations that make electrons heavier are left out."], "values": {"plasma_frequency_eV": 4.45, "rms_fermi_velocity_1e5_m_per_s": 5.44, "resistivity_times_mean_free_path_1e-16_ohm_m2": 14.9, "lowest_plasma_frequency_eV": 3.91, "highest_plasma_frequency_eV": 4.76, "resistivity_times_mean_free_path_along_best_axis_1e-16_ohm_m2": 12.5, "resistivity_times_mean_free_path_along_worst_axis_1e-16_ohm_m2": 19.3}, "structure": {"cell": {"a": 3.784, "b": 3.839, "c": 3.999}, "sites": [["Nb", "1a", 0, 0, 0], ["Cu", "1g", 0, 0.5, 0.5], ["Zn", "1d", 0.5, 0, 0.5], ["Ga", "1f", 0.5, 0.5, 0]], "relaxed_in": "r²SCAN", "starting_structure": "a calculated one from the Alexandria database"}, "ground_state": {"method": "r²SCAN", "program": "dft", "energy_above_hull_meV_per_atom": 53, "magnetic_order": "none"}, "notes_on_the_results": {"notes": ["The plasma frequency is 4.76 eV along a, 4.64 along b and 3.91 along c, with a root mean square of 4.45. On their own k-mesh, these sums have 0.37 states per eV and atom at the Fermi level.", "The resistivity times λ is 12.5 × 10⁻¹⁶ Ω m² along a, 14.2 along b and 19.3 along c, with a harmonic mean of 14.9."]}, "run_times": {"this_property": ["r²SCAN single point with band energies, 3 runs (4 atoms, 700 k-points): from 10 s (bands at 221 k-points) to 13 s (bands at 320 k-points) on 4 vCPUs (AMD EPYC), summing to 36 s.", "BoltzTraP2, band interpolation and Boltzmann transport, 2 runs (4 atoms, 4 bands): 8 s (221 irreducible k-points) and 8 s (559 irreducible k-points) on 4 vCPUs (AMD EPYC).", "Together these used 3.5 vCPU-minutes."]}}